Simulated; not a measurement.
{"formula": "C10H13ClN6O3", "space_group": "P-1", "property": "orbital make-up of the electronic states", "method": {"name": "r²SCAN+rVV10, with Löwdin's projections of the states", "program": "our DFT code", "known_error": "In our tests on 61 crystals, our DFT code and VASP agreed within 0.05 eV on a centre and 1 point on a share nine times in ten, but another choice of orbitals often changes a share by 10 to 60% of itself, and typically moves a centre by 0.1 eV, or by 0.3 for an early metal's d and 0.7 for a metal's p."}, "notes": ["Our DFT code projects the states on free atoms' orbitals, made orthogonal by Löwdin's method, and our own script averages over energy, so counts and shares are approximate.", "A shell's centre is the mean energy of the middle 80% of its filled states, over all its element's atoms, and its marks are the means around their 10% and 90% points. Its count includes its share of the bonds, so a formally empty shell has one too.", "Energies are from the valence-band top, and states are counted down to −12 eV. A shell may have gaps between its marks, so its centre is a mean and needn't be a level. Weight in a distant band can pull a mark far out, and the centre too.", "The shares of the highest filled and the lowest empty state are means over any states that are degenerate with them. Those within 0.3 eV can differ, since a flatter band nearby can outweigh that state.", "The rest of the states lies in shells that aren't named, such as most elements' outer s, or in no orbital, as between the atoms.", "The remaining notes are on the crystal's structure and ground state.", "In a crystal of molecules, the gap in r²SCAN+rVV10 was typically 35 to 45% narrower than by G₀W₀ in our tests."], "caution": "Some of these results are doubtful; see the notes after them.", "structure": {"cell": {"a": 7.016, "b": 7.917, "c": 12.789, "alpha": 72.18, "beta": 77.14, "gamma": 64.42}, "sites": [["C", "2i", 0.0993, 0.1701, 0.3316], ["C", "2i", 0.1296, 0.7143, 0.6361], ["C", "2i", 0.1891, 0.2391, 0.2134], ["C", "2i", 0.2297, 0.8055, 0.9954], ["C", "2i", 0.2326, 0.5371, 0.1032], ["C", "2i", 0.2458, 0.5222, 0.9951], ["C", "2i", 0.2619, 0.3743, 0.9524], ["C", "2i", 0.3237, 0.8905, 0.2749], ["C", "2i", 0.3733, 0.1132, 0.683], ["C", "2i", 0.3816, 0.0553, 0.1952], ["H", "2i", 0.0764, 0.2684, 0.1566], ["H", "2i", 0.1108, 0.0837, 0.6628], ["H", "2i", 0.146, 0.5664, 0.6452], ["H", "2i", 0.1715, 0.772, 0.5488], ["H", "2i", 0.1669, 0.2789, 0.5712], ["H", "2i", 0.1955, 0.1673, 0.3899], ["H", "2i", 0.2244, 0.9506, 0.9645], ["H", "2i", 0.2351, 0.4427, 0.2694], ["H", "2i", 0.2526, 0.7334, 0.8442], ["H", "2i", 0.3061, 0.7931, 0.2369], ["H", "2i", 0.4084, 0.6649, 0.6697], ["H", "2i", 0.4261, 0.0426, 0.1103], ["H", "2i", 0.4867, 0.3242, 0.5939], ["O", "2i", 0.1262, 0.9783, 0.3357], ["O", "2i", 0.2616, 0.7202, 0.7032], ["O", "2i", 0.4315, 0.9583, 0.765], ["N", "2i", 0.203, 0.1621, 0.6368], ["N", "2i", 0.2239, 0.7131, 0.1011], ["N", "2i", 0.229, 0.407, 0.2004], ["N", "2i", 0.2412, 0.6998, 0.9285], ["N", "2i", 0.2746, 0.2491, 0.9181], ["N", "2i", 0.4976, 0.7945, 0.3427], ["Cl", "2i", 0.3026, 0.4635, 0.4258]], "relaxed_in": "r²SCAN+rVV10", "starting_structure": "a measured one from the Crystallography Open Database"}, "values": {"filled_shells": {"C 2p": {"electrons_per_atom": 2.3, "centre_eV": -6.42, "lower_mark_eV": -10.3, "upper_mark_eV": -2.6}, "H 1s": {"electrons_per_atom": 0.6, "centre_eV": -7.2, "lower_mark_eV": -10.8, "upper_mark_eV": -3.0}, "O 2p": {"electrons_per_atom": 4.3, "centre_eV": -5.19, "lower_mark_eV": -9.1, "upper_mark_eV": -2.1}, "N 2p": {"electrons_per_atom": 3.6, "centre_eV": -5.42, "lower_mark_eV": -10.3, "upper_mark_eV": -1.6}, "Cl 3p": {"electrons_per_atom": 5.7, "centre_eV": -1.97, "lower_mark_eV": -2.7, "upper_mark_eV": -1.7}}, "shares_within_0.3_eV_of_the_valence_band_top_percent": {"N 2p": 52, "C 2p": 44, "H 1s": 1, "O 2p": 1, "the rest": 2}, "shares_within_0.3_eV_of_the_conduction_band_bottom_percent": {"C 2p": 57, "N 2p": 37, "H 1s": 1, "the rest": 5}, "shares_of_the_highest_filled_state_percent": {"N 2p": 55, "C 2p": 42, "H 1s": 1, "O 2p": 1, "the rest": 2}, "shares_of_the_lowest_empty_state_percent": {"C 2p": 55, "N 2p": 39, "H 1s": 1, "the rest": 5}}, "ground_state": {"method": "r²SCAN+rVV10", "program": "our DFT code", "energy_above_hull_meV_per_atom": 224, "magnetic_order": "none"}, "notes_on_the_results": {"notes": ["What a shell has below the lowest energy that is counted, as in the 2s bands of N, O and F, is left out, so its count can be short. That limit may run through a band here, so the marks and centres of C 2p, H 1s and N 2p may depend on it."]}, "run_times": {"this_property": ["Our DFT code, r²SCAN+rVV10 single point with density of states (66 atoms, 48 k-points, 360-point k-mesh for the density of states): 4.0 min on 16 vCPUs (Intel Xeon)."]}}